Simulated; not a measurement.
{"what": "The least recoil energy that knocks SiH off a surface, as in sputtering and in the ion step of plasma atomic layer etching", "surface": "Si₀.₅Ge₀.₅(100)-(2×1), with one H on each dimer atom", "kick": "It's given to the group SiH, led by its Si, 50° from the outward normal, towards one azimuth that was drawn at random from those with no atom straight ahead.", "series": "Other records change the material, its ending, the modifier, its coverage, the kicked atoms or the angle.", "method": "Born–Oppenheimer molecular dynamics in plane-wave PAW DFT, with r²SCAN in VASP, a cutoff of 400 eV and no dipole correction. It has a shifted 2×2 mesh, Gaussian smearing of 0.08 eV, whose free energy it follows, and the PAW files Ge, H and Si.", "search": "The kicked atoms are given one common velocity, and the rest start still, at 0 K. Velocity Verlet moves them on VASP's forces, with no thermostat and a time step that keeps each move under about 0.1 Å. As bonds stretch, the electrons are solved again from spin-polarised starts, and a lower state is taken. A trial near the threshold then goes back to about where that state became the lower. The energy that it still gains is added to the outward motion of the kicked atoms and their ligands. A trial ends once the leading atom has turned back, or has come clear, with whatever it carries, by 2.5 Å more than the covalent radii's sum and at least 4 Å, or by 0.8 Å less once it's over the whole slab and pulled by under 0.2 eV/Å. One that does neither in 1.6 ps or 700 steps, or that nears the slab's next image, counts as not leaving. One that is clear counts as leaving if it has energy to spare. That is its kinetic energy along the normal, less the binding that remains and the numerical drift of the total energy, of which a hot molecule, or one with atoms that weren't kicked, is charged only its rise's share. The binding comes from the slab and the fragment calculated apart, each neutral and as it stands. Kicks are tried until one that takes it off and one that doesn't lie within 6%. That assumes that a stronger kick never does less, which can fail where the atom runs into others or can take them with it. Where that seemed likely, a weaker kick was tried too.", "limits": "This is one site and one direction, and counts only the first flight. What leaves is taken to be neutral, and the electrons stay in their lowest state that was found. Their total spin is free to change, which a real flight may be too quick for, and would then cost more. There are no vibrations, which would spread the threshold, and no spin–orbit coupling, which would lower it for a heavy open-shell atom. It isn't the ion energy at which sputtering begins, since an ion passes on only part of its energy, and that has to be turned outwards.", "check_against_measurements": "Three thresholds in r²SCAN were checked against electron-beam damage. A threshold's largest part is the energy to free an atom, which was checked by 24 elements' cohesive energies, without zero-point or spin–orbit terms. In r²SCAN those are a mean of 0.36 eV (6%) off, and the differences between elements 0.51 eV (25%), of which 94% have the right sign. The three thresholds meet the marks that were set beforehand, and those differences miss theirs, of 20%. Neither check has a surface of this sort, so it's unchecked.", "slab": "Ge₂₈H₂₄Si₂₈, over 122 Å². The slab was cut from the bulk crystal, with 7 atomic layers and an H-capped back. The lowest 2 layers and their H are held. The alloy is one random arrangement, with each layer half Ge and every dimer Si–Ge, whereas Ge gathers at a real face. Its lattice is r²SCAN+rVV10's, from our DFT code. Its free atoms were relaxed in r²SCAN in VASP, to a largest force of 0.03 eV/Å.", "threshold_in_r²SCAN": {"eV": 8.4, "between_eV": [8.176, 8.626], "found": "as the middle of those two kicks, to within 2.7%", "the_Si_leaves_just_above_it_as": "SiH₂"}, "the_kicked_atoms": {"about": "In r²SCAN, before the kick. Bonds are judged by distance, up to 1.25 times the covalent radii's sum, but none is counted between a compound's cations, and only one for an H on a non-metal. Bader's charges scatter by about 0.1 e between like atoms, and divide a bond between the host's own atoms unreliably.", "kicked_mass_Da": 29.1, "depth_of_the_Si_under_the_highest_atom_Å": 1.47, "bonds_to_the_rest_Å": {"Si–Ge": [2.38, 2.39, 2.44]}, "bonds_within_the_group_Å": {"Si–H": [1.49]}, "in_the_way": "Going straight, a kicked Si would pass 1.62 Å from H 75. They're 4.13 Å apart at rest, and their covalent radii sum to 1.42. That atom is carried off too.", "Bader_charges_e": {"the_kicked_Si": 0.91, "the_whole_group": 0.3, "mean_of_the_atoms_that_hold_it": {"Ge": -0.13}}, "the_slab's_gap_on_these_k_points_eV": 1.71}, "frozen_removal_energy": {"about": "The energy to take the kicked atoms far away with every atom frozen, theirs and the slab's, as single points on the r²SCAN structure. The slab and the free atoms are each neutral, and each the lowest that a few starting spins led to. The other methods start from r²SCAN's electronic states, and only rVV10 has long-range dispersion. Nothing relaxes, so it's more than a desorption energy.", "eV": {"r²SCAN": 6.52, "r²SCAN+rVV10": 6.67, "PBEsol": 6.53, "RPBE": 5.66, "HSE06": 6.6}, "the_methods": "agree that it costs energy", "spread_eV": 1.02, "spread_%_of_r²SCAN's": 15.6, "moments_in_r²SCAN_μB": {"free SiH": 1, "the slab that is left": 1.0}}, "trials_in_r²SCAN": [{"kick_eV": 6.95, "outcome": "the Si turned back", "after_fs": 176, "steps_calculated": 141, "highest_rise_of_the_group's_centre_Å": 2.05, "gained_by_changes_of_spin_state_eV": 0.01, "drift_of_the_total_energy_%_of_the_kick": -0.8}, {"kick_eV": 7.75, "outcome": "the Si turned back", "after_fs": 241, "steps_calculated": 205, "highest_rise_of_the_group's_centre_Å": 2.78, "gained_by_changes_of_spin_state_eV": 0.04, "drift_of_the_total_energy_%_of_the_kick": -0.8}, {"kick_eV": 8.176, "outcome": "the Si turned back", "after_fs": 327, "steps_calculated": 299, "highest_rise_of_the_group's_centre_Å": 3.6, "gained_by_changes_of_spin_state_eV": 0.05, "drift_of_the_total_energy_%_of_the_kick": -0.8}, {"kick_eV": 8.626, "outcome": "SiH₂ leaves", "after_fs": 174, "steps_calculated": 150, "highest_rise_of_the_group's_centre_Å": 3.87, "kinetic_energy_along_the_normal_eV": 0.28, "binding_that_remains_eV": 0.11, "spare_eV": 0.19, "drift_of_the_total_energy_%_of_the_kick": -0.5}, {"kick_eV": 9.1, "outcome": "SiH₂ leaves", "after_fs": 152, "steps_calculated": 128, "highest_rise_of_the_group's_centre_Å": 3.84, "kinetic_energy_along_the_normal_eV": 0.25, "binding_that_remains_eV": 0.12, "spare_eV": 0.13, "gained_by_changes_of_spin_state_eV": 0.02, "drift_of_the_total_energy_%_of_the_kick": 0.2}, {"kick_eV": 9.6, "outcome": "SiH leaves", "after_fs": 147, "steps_calculated": 113, "highest_rise_of_the_group's_centre_Å": 4.11, "kinetic_energy_along_the_normal_eV": 0.43, "binding_that_remains_eV": 0.11, "spare_eV": 0.32, "gained_by_changes_of_spin_state_eV": 0.02, "drift_of_the_total_energy_%_of_the_kick": 0.0}, {"kick_eV": 12.6, "outcome": "SiH₂ leaves", "after_fs": 99, "steps_calculated": 121, "highest_rise_of_the_group's_centre_Å": 3.76, "kinetic_energy_along_the_normal_eV": 1.08, "binding_that_remains_eV": 0.16, "spare_eV": 0.94, "gained_by_changes_of_spin_state_eV": 0.02, "drift_of_the_total_energy_%_of_the_kick": -0.3}, {"kick_eV": 14.66, "outcome": "SiH₂ leaves", "after_fs": 88, "steps_calculated": 120, "highest_rise_of_the_group's_centre_Å": 3.89, "kinetic_energy_along_the_normal_eV": 1.63, "binding_that_remains_eV": 0.15, "spare_eV": 1.5, "gained_by_changes_of_spin_state_eV": 0.02, "drift_of_the_total_energy_%_of_the_kick": -0.4}], "the_slowest_flight_that_left": {"about": "In r²SCAN, after the kick of 8.626 eV. The rise, the kinetic energy and the pull are along the normal, for the centre of mass of the kicked atoms with any ligands that hung on them, less any that have broken away. Their moment is that within the PAW spheres, which hold only part of it.", "columns": ["fs", "rise_Å", "kinetic_energy_eV", "the_cell's_potential_energy_eV", "pull_back_eV_per_Å", "moment_μB"], "rows": [[10.83, 0.51, 2.98, 1.85, 1.85, 0.0], [23.6, 1.02, 1.8, 4.36, 2.38, 0.0], [40.92, 1.52, 0.91, 4.79, 1.44, 0.01], [62.96, 2.0, 0.66, 5.88, -0.35, 0.14], [86.08, 2.51, 0.73, 5.88, 0.9, 0.15], [110.96, 3.01, 0.54, 6.19, 1.03, 0.17], [144.02, 3.51, 0.27, 6.32, 0.16, 0.0]], "hardest_pull_eV_per_Å": 2.58, "at_a_rise_of_Å": 0.92, "as_SiH₂_comes_clear": {"angle_from_the_normal_deg": 63, "kinetic_energy_of_its_sideways_motion_eV": 1.09, "kinetic_energy_of_its_rotation_and_vibration_eV": 0.44, "kinetic_energy_of_the_slab_eV": 0.45, "largest_move_of_an_atom_of_the_slab_Å": 0.57}}, "tests_of_the_method": {"The frozen removal energy in r²SCAN on a Γ-centred 3×3 mesh": {"eV": 6.51, "difference_eV": -0.01, "difference_%": -0.1}}, "structure": {"about": "In Å, with atoms counted from 0.", "cell": [[11.067, 0.0, 0.0], [0.0, 11.067, 0.0], [0.0, 0.0, 24.6]], "symbols": ["Si", "Si", "Ge", "Si", "Ge", "Si", "Ge", "Ge", "Ge", "Si", "Ge", "Si", "Si", "Si", "Ge", "Ge", "Si", "Ge", "Ge", "Si", "Ge", "Si", "Si", "Ge", "Si", "Ge", "Si", "Ge", "Si", "Ge", "Ge", "Si", "Ge", "Si", "Si", "Ge", "Si", "Ge", "Ge", "Si", "Ge", "Si", "Si", "Ge", "Ge", "Ge", "Si", "Si", "Si", "Ge", "Si", "Ge", "Si", "Ge", "Si", "Ge", "H", "H", "H", "H", "H", "H", "H", "H", "H", "H", "H", "H", "H", "H", "H", "H", "H", "H", "H", "H", "H", "H", "H", "H"], "positions": [[8.3, 5.533, 2.959], [0.0, 8.3, 2.959], [8.3, 0.0, 2.959], [0.0, 2.767, 2.959], [2.767, 5.533, 2.959], [5.533, 8.3, 2.959], [2.767, 0.0, 2.959], [5.533, 2.767, 2.959], [9.683, 4.15, 4.343], [1.383, 6.917, 4.343], [9.683, 9.683, 4.343], [1.383, 1.383, 4.343], [4.15, 4.15, 4.343], [6.917, 6.917, 4.343], [4.15, 9.683, 4.343], [6.917, 1.383, 4.343], [0.055, 5.512, 5.702], [2.754, 8.278, 5.742], [11.064, 0.047, 5.761], [2.722, 2.809, 5.672], [5.534, 5.534, 5.721], [8.256, 8.3, 5.685], [5.55, 11.046, 5.715], [8.334, 2.74, 5.787], [1.366, 4.125, 7.134], [4.163, 6.92, 7.224], [1.399, 9.705, 7.058], [4.115, 1.384, 6.985], [6.936, 4.166, 7.061], [9.664, 6.899, 6.986], [6.907, 9.665, 7.171], [9.717, 1.401, 7.233], [2.729, 5.491, 8.616], [5.537, 8.306, 8.647], [2.767, 11.056, 8.361], [5.536, 2.775, 8.365], [8.276, 5.544, 8.36], [11.053, 8.326, 8.363], [8.342, 11.059, 8.639], [0.038, 2.762, 8.582], [4.227, 4.078, 9.95], [6.988, 6.837, 9.846], [4.083, 9.777, 9.839], [6.827, 1.436, 9.937], [9.633, 4.238, 9.854], [1.286, 6.985, 9.929], [9.784, 9.611, 9.916], [1.457, 1.285, 9.824], [6.066, 5.081, 11.116], [8.8, 7.782, 11.122], [4.993, 0.453, 11.114], [7.776, 3.325, 11.162], [10.526, 6.05, 11.139], [2.265, 8.878, 11.125], [0.508, 10.594, 11.073], [3.258, 2.177, 11.147], [7.483, 4.721, 2.046], [9.133, 6.326, 2.044], [0.831, 9.102, 2.049], [10.237, 7.505, 2.044], [7.467, 10.225, 2.018], [9.121, 0.841, 2.006], [10.257, 1.954, 2.036], [0.807, 3.582, 2.037], [3.584, 6.371, 2.0], [1.93, 4.685, 2.029], [6.342, 9.119, 2.042], [4.724, 7.488, 2.036], [1.928, 10.234, 2.017], [3.598, 0.842, 2.015], [6.372, 3.599, 2.017], [4.704, 1.916, 2.021], [5.721, 5.489, 12.507], [8.372, 8.155, 12.558], [5.344, 0.043, 12.503], [8.187, 2.981, 12.611], [10.865, 5.653, 12.534], [2.665, 8.533, 12.577], [0.165, 11.002, 12.465], [2.829, 2.523, 12.589]], "held_atoms": [0, 1, 2, 3, 4, 5, 6, 7, 8, 9, 10, 11, 12, 13, 14, 15, 56, 57, 58, 59, 60, 61, 62, 63, 64, 65, 66, 67, 68, 69, 70, 71], "kicked_atoms": [52, 76], "direction_of_the_kick": [-0.288, -0.71, 0.643], "moves_of_over_0.2_Å_by_the_end_of_the_trial_at_8.626_eV": {"Si 36": [0.04, -0.09, 0.21], "Si 42": [-0.09, -0.17, 0.09], "Ge 43": [-0.09, -0.21, -0.04], "Ge 44": [0.31, 0.12, 0.26], "Ge 45": [-0.34, -0.35, 0.29], "Ge 49": [-0.13, 0.21, 0.19], "Ge 51": [0.0, -0.04, -0.28], "Si 52": [-2.95, -5.01, 3.94], "Ge 53": [-0.14, -0.24, 0.08], "H 72": [0.08, -0.24, 0.09], "H 73": [-0.26, 0.31, 0.13], "H 75": [0.15, -1.13, 3.52], "H 76": [-4.08, -3.47, 1.83]}}, "run_times": ["r²SCAN relaxation in VASP (80 atoms): 371 s on 32 vCPUs (AMD EPYC).", "single point in VASP (r²SCAN), 9 runs (77 to 80 atoms): 66 to 647 s each on 32 vCPUs (AMD EPYC, Intel Xeon).", "single points of a free atom or molecule in VASP, in several spin states (r²SCAN), 6 runs (2 to 3 atoms): 26 to 57 s each on 16 vCPUs (AMD EPYC, Intel Xeon).", "a leg of a r²SCAN trajectory in VASP, 26 runs (80 atoms): 506 to 5,084 s each on 32 vCPUs (AMD EPYC, Intel Xeon).", "single points in VASP (r²SCAN, r²SCAN+rVV10, PBEsol, RPBE), 2 runs (78 to 80 atoms): 171 to 259 s each on 32 vCPUs (AMD EPYC).", "single points of a free atom or molecule in VASP, in several spin states (r²SCAN, r²SCAN+rVV10, PBEsol, RPBE) (2 atoms): 58 s on 16 vCPUs (AMD EPYC).", "r²SCAN single point in VASP, with Bader's charges by critic2 (80 atoms): 160 s on 32 vCPUs (AMD EPYC).", "single points in VASP (r²SCAN, HSE06), 2 runs (78 to 80 atoms): 586 to 1,466 s each on 32 vCPUs (AMD EPYC).", "single points of a free atom or molecule in VASP, in several spin states (r²SCAN, HSE06) (2 atoms): 139 s on 16 vCPUs (AMD EPYC)."]}